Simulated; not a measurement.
{"series": "the step Si–Si + H₂ → Si–H + H–Si, at the O vacancy of amorphous SiO₂ in a stack of SiO₂ on Si(110), by its depth at interface 1, Si(110) under SiO₂", "what_changes": "its depth, and with it the local bonds and strain, which differ from site to site", "about": "These values are gathered from the members' own records, and the series may have further members that aren't given here. A pair of members is compared in the methods that have both. The methods disagree on it if two put it in opposite orders, each by more than any stated margin, and it's otherwise too close to tell if one is within that margin. Signs are counted likewise. A percentage is null where the mean size is within the margin. Agreement between methods doesn't show that they're right.", "quantities": [{"quantity": "the barrier from the start, in eV", "methods_and_checks": ["Plane-wave PAW DFT, with waves that fade out about a cutoff of 510 eV and end at 561, the one k-point (¼, ¼, ¼) and 0.01 eV of Gaussian smearing. A learned potential proposed each route, and r²SCAN and HSE06 each relaxed its ends and its elastic band, unless a member's note says otherwise. The other hybrids are single points on HSE06's path, and the other functionals on r²SCAN's. Each member has its own lowest route, so the partner atoms can differ, as well as what the series changes. A route has a start and an end. Each is this route's own local minimum, with the reactants or the products side by side, and their lowest form can lie well under it. A site alone was relaxed once from the clean stack's structure, with no search for lower forms. Against 10 measured activation energies of H₂'s reaction with dangling bonds and of the H's loss, with zero-point terms, HSE06 was 0.35 eV off on average (16% of their size). That missed our marks, but beat predicting no change between like cases. The others' mean misses were: HISS 0.36 eV (17%), r²SCAN 0.39 eV (18%). At the Si and Ge of a channel, its barriers counted from H₂ in the gas were on average 0.33 eV too low (21%), and its energies to free an H atom 0.48 eV too high (18%). Some of the measured barriers count from H₂ dissolved in the oxide, which could move that first error by 0.1 eV (6%) either way. Those are all in Si, SiGe, SiC or SiO₂, and no other material's, passivant's or step's energy was checked."], "members": [{"member": "at a depth of -0.1 Å (O161, which was bonded to four O)", "HSE06": 2.21, "HISS": 2.32, "r²SCAN": 2.19, "r²SCAN+rVV10": 2.2, "RPBE": 2.2}, {"member": "at a depth of 0.7 Å (O176, which was bonded to four O)", "note": "In HSE06 and r²SCAN an atom over 5 Å away moves by over 0.4 Å between the ends, so the energies may include a change in the stack itself.", "HSE06": 1.5, "HISS": 1.57, "r²SCAN": 1.52, "r²SCAN+rVV10": 1.55, "RPBE": 1.52}, {"member": "at a depth of 2.6 Å (O177, which was bonded to four O)", "note": "In HSE06 and r²SCAN an atom over 5 Å away moves by over 0.4 Å between the ends, so the energies may include a change in the stack itself.", "HSE06": 2.16, "HISS": 2.29, "r²SCAN": 2.16, "r²SCAN+rVV10": 2.17, "RPBE": 2.2}, {"member": "at a depth of 5.0 Å (O209, which was bonded to four O)", "HSE06": 2.05, "HISS": 2.17, "r²SCAN": 2.03, "r²SCAN+rVV10": 2.04, "RPBE": 1.99}], "agreement": {"margin": 0.05, "all methods": {"on_each_member's_sign": {"agree": 4, "disagree": 0}, "on_each_pair's_order": {"agree": 5, "disagree": 0, "too_close_to_tell": 1}}, "HISS against HSE06": {"on_each_member's_sign": {"agree": 4, "disagree": 0}, "on_each_pair's_order": {"agree": 5, "disagree": 0, "too_close_to_tell": 1}, "mean_difference": 0.107, "mean_absolute_difference_as_percent_of_the_mean_size": 5.4, "mean_absolute_difference_in_changes_between_members_as_percent_of_their_mean_size": 8.5}, "r²SCAN against HSE06": {"on_each_member's_sign": {"agree": 4, "disagree": 0}, "on_each_pair's_order": {"agree": 5, "disagree": 0, "too_close_to_tell": 1}, "mean_difference": -0.005, "mean_absolute_difference_as_percent_of_the_mean_size": 0.8, "mean_absolute_difference_in_changes_between_members_as_percent_of_their_mean_size": 6.3}, "r²SCAN+rVV10 against HSE06": {"on_each_member's_sign": {"agree": 4, "disagree": 0}, "on_each_pair's_order": {"agree": 5, "disagree": 0, "too_close_to_tell": 1}, "mean_difference": 0.01, "mean_absolute_difference_as_percent_of_the_mean_size": 1.0, "mean_absolute_difference_in_changes_between_members_as_percent_of_their_mean_size": 8.9}, "RPBE against HSE06": {"on_each_member's_sign": {"agree": 4, "disagree": 0}, "on_each_pair's_order": {"agree": 5, "disagree": 0, "too_close_to_tell": 1}, "mean_difference": -0.0025, "mean_absolute_difference_as_percent_of_the_mean_size": 1.6, "mean_absolute_difference_in_changes_between_members_as_percent_of_their_mean_size": 14.7}}}, {"quantity": "the reverse barrier, in eV", "methods_and_checks": ["Plane-wave PAW DFT, with waves that fade out about a cutoff of 510 eV and end at 561, the one k-point (¼, ¼, ¼) and 0.01 eV of Gaussian smearing. A learned potential proposed each route, and r²SCAN and HSE06 each relaxed its ends and its elastic band, unless a member's note says otherwise. The other hybrids are single points on HSE06's path, and the other functionals on r²SCAN's. Each member has its own lowest route, so the partner atoms can differ, as well as what the series changes. A route has a start and an end. Each is this route's own local minimum, with the reactants or the products side by side, and their lowest form can lie well under it. A site alone was relaxed once from the clean stack's structure, with no search for lower forms. Against 10 measured activation energies of H₂'s reaction with dangling bonds and of the H's loss, with zero-point terms, HSE06 was 0.35 eV off on average (16% of their size). That missed our marks, but beat predicting no change between like cases. The others' mean misses were: HISS 0.36 eV (17%), r²SCAN 0.39 eV (18%). At the Si and Ge of a channel, its barriers counted from H₂ in the gas were on average 0.33 eV too low (21%), and its energies to free an H atom 0.48 eV too high (18%). Some of the measured barriers count from H₂ dissolved in the oxide, which could move that first error by 0.1 eV (6%) either way. Those are all in Si, SiGe, SiC or SiO₂, and no other material's, passivant's or step's energy was checked."], "members": [{"member": "at a depth of -0.1 Å (O161, which was bonded to four O)", "HSE06": 2.48, "HISS": 2.68, "r²SCAN": 2.4, "r²SCAN+rVV10": 2.39, "RPBE": 2.3}, {"member": "at a depth of 0.7 Å (O176, which was bonded to four O)", "note": "In HSE06 and r²SCAN an atom over 5 Å away moves by over 0.4 Å between the ends, so the energies may include a change in the stack itself.", "HSE06": 2.48, "HISS": 2.75, "r²SCAN": 2.36, "r²SCAN+rVV10": 2.33, "RPBE": 2.16}, {"member": "at a depth of 2.6 Å (O177, which was bonded to four O)", "note": "In HSE06 and r²SCAN an atom over 5 Å away moves by over 0.4 Å between the ends, so the energies may include a change in the stack itself.", "HSE06": 2.97, "HISS": 3.27, "r²SCAN": 2.93, "r²SCAN+rVV10": 2.92, "RPBE": 2.58}, {"member": "at a depth of 5.0 Å (O209, which was bonded to four O)", "HSE06": 2.62, "HISS": 2.91, "r²SCAN": 2.57, "r²SCAN+rVV10": 2.55, "RPBE": 2.33}], "agreement": {"margin": 0.05, "all methods": {"on_each_member's_sign": {"agree": 4, "disagree": 0}, "on_each_pair's_order": {"agree": 4, "disagree": 1, "too_close_to_tell": 1}}, "HISS against HSE06": {"on_each_member's_sign": {"agree": 4, "disagree": 0}, "on_each_pair's_order": {"agree": 5, "disagree": 0, "too_close_to_tell": 1}, "mean_difference": 0.265, "mean_absolute_difference_as_percent_of_the_mean_size": 10.0, "mean_absolute_difference_in_changes_between_members_as_percent_of_their_mean_size": 19.9}, "r²SCAN against HSE06": {"on_each_member's_sign": {"agree": 4, "disagree": 0}, "on_each_pair's_order": {"agree": 5, "disagree": 0, "too_close_to_tell": 1}, "mean_difference": -0.0725, "mean_absolute_difference_as_percent_of_the_mean_size": 2.7, "mean_absolute_difference_in_changes_between_members_as_percent_of_their_mean_size": 16.8}, "r²SCAN+rVV10 against HSE06": {"on_each_member's_sign": {"agree": 4, "disagree": 0}, "on_each_pair's_order": {"agree": 5, "disagree": 0, "too_close_to_tell": 1}, "mean_difference": -0.09, "mean_absolute_difference_as_percent_of_the_mean_size": 3.4, "mean_absolute_difference_in_changes_between_members_as_percent_of_their_mean_size": 19.9}, "RPBE against HSE06": {"on_each_member's_sign": {"agree": 4, "disagree": 0}, "on_each_pair's_order": {"agree": 4, "disagree": 0, "too_close_to_tell": 2}, "mean_difference": -0.295, "mean_absolute_difference_as_percent_of_the_mean_size": 11.2, "mean_absolute_difference_in_changes_between_members_as_percent_of_their_mean_size": 41.0}}}, {"quantity": "the reaction energy, in eV", "methods_and_checks": ["Plane-wave PAW DFT, with waves that fade out about a cutoff of 510 eV and end at 561, the one k-point (¼, ¼, ¼) and 0.01 eV of Gaussian smearing. A learned potential proposed each route, and r²SCAN and HSE06 each relaxed its ends and its elastic band, unless a member's note says otherwise. The other hybrids are single points on HSE06's path, and the other functionals on r²SCAN's. Each member has its own lowest route, so the partner atoms can differ, as well as what the series changes. A route has a start and an end. Each is this route's own local minimum, with the reactants or the products side by side, and their lowest form can lie well under it. A site alone was relaxed once from the clean stack's structure, with no search for lower forms. Against 10 measured activation energies of H₂'s reaction with dangling bonds and of the H's loss, with zero-point terms, HSE06 was 0.35 eV off on average (16% of their size). That missed our marks, but beat predicting no change between like cases. The others' mean misses were: HISS 0.36 eV (17%), r²SCAN 0.39 eV (18%). At the Si and Ge of a channel, its barriers counted from H₂ in the gas were on average 0.33 eV too low (21%), and its energies to free an H atom 0.48 eV too high (18%). Some of the measured barriers count from H₂ dissolved in the oxide, which could move that first error by 0.1 eV (6%) either way. Those are all in Si, SiGe, SiC or SiO₂, and no other material's, passivant's or step's energy was checked."], "members": [{"member": "at a depth of -0.1 Å (O161, which was bonded to four O)", "HSE06": -0.27, "HISS": -0.36, "r²SCAN": -0.21, "r²SCAN+rVV10": -0.19, "RPBE": -0.1}, {"member": "at a depth of 0.7 Å (O176, which was bonded to four O)", "note": "In HSE06 and r²SCAN an atom over 5 Å away moves by over 0.4 Å between the ends, so the energies may include a change in the stack itself.", "HSE06": -0.97, "HISS": -1.17, "r²SCAN": -0.84, "r²SCAN+rVV10": -0.78, "RPBE": -0.63}, {"member": "at a depth of 2.6 Å (O177, which was bonded to four O)", "note": "In HSE06 and r²SCAN an atom over 5 Å away moves by over 0.4 Å between the ends, so the energies may include a change in the stack itself.", "HSE06": -0.8, "HISS": -0.97, "r²SCAN": -0.77, "r²SCAN+rVV10": -0.74, "RPBE": -0.38}, {"member": "at a depth of 5.0 Å (O209, which was bonded to four O)", "HSE06": -0.58, "HISS": -0.73, "r²SCAN": -0.54, "r²SCAN+rVV10": -0.52, "RPBE": -0.34}], "agreement": {"margin": 0.05, "all methods": {"on_each_member's_sign": {"agree": 4, "disagree": 0}, "on_each_pair's_order": {"agree": 4, "disagree": 0, "too_close_to_tell": 2}}, "HISS against HSE06": {"on_each_member's_sign": {"agree": 4, "disagree": 0}, "on_each_pair's_order": {"agree": 6, "disagree": 0}, "mean_difference": -0.152, "mean_absolute_difference_as_percent_of_the_mean_size": 23.3, "mean_absolute_difference_in_changes_between_members_as_percent_of_their_mean_size": 15.1}, "r²SCAN against HSE06": {"on_each_member's_sign": {"agree": 4, "disagree": 0}, "on_each_pair's_order": {"agree": 6, "disagree": 0}, "mean_difference": 0.065, "mean_absolute_difference_as_percent_of_the_mean_size": 9.9, "mean_absolute_difference_in_changes_between_members_as_percent_of_their_mean_size": 13.8}, "r²SCAN+rVV10 against HSE06": {"on_each_member's_sign": {"agree": 4, "disagree": 0}, "on_each_pair's_order": {"agree": 5, "disagree": 0, "too_close_to_tell": 1}, "mean_difference": 0.0975, "mean_absolute_difference_as_percent_of_the_mean_size": 14.9, "mean_absolute_difference_in_changes_between_members_as_percent_of_their_mean_size": 17.7}, "RPBE against HSE06": {"on_each_member's_sign": {"agree": 4, "disagree": 0}, "on_each_pair's_order": {"agree": 5, "disagree": 0, "too_close_to_tell": 1}, "mean_difference": 0.292, "mean_absolute_difference_as_percent_of_the_mean_size": 44.7, "mean_absolute_difference_in_changes_between_members_as_percent_of_their_mean_size": 36.6}}}, {"quantity": "the top's height over the separated reactants, with the site neutral, any molecule in the gas and any carrier at the band edge of Si, in eV", "methods_and_checks": ["Plane-wave PAW DFT, with waves that fade out about a cutoff of 510 eV and end at 561, the one k-point (¼, ¼, ¼) and 0.01 eV of Gaussian smearing. A learned potential proposed each route, and r²SCAN and HSE06 each relaxed its ends and its elastic band, unless a member's note says otherwise. The other hybrids are single points on HSE06's path, and the other functionals on r²SCAN's. Each member has its own lowest route, so the partner atoms can differ, as well as what the series changes. A route has a start and an end. Each is this route's own local minimum, with the reactants or the products side by side, and their lowest form can lie well under it. A site alone was relaxed once from the clean stack's structure, with no search for lower forms. Against 10 measured activation energies of H₂'s reaction with dangling bonds and of the H's loss, with zero-point terms, HSE06 was 0.35 eV off on average (16% of their size). That missed our marks, but beat predicting no change between like cases. The others' mean misses were: HISS 0.36 eV (17%), r²SCAN 0.39 eV (18%). At the Si and Ge of a channel, its barriers counted from H₂ in the gas were on average 0.33 eV too low (21%), and its energies to free an H atom 0.48 eV too high (18%). Some of the measured barriers count from H₂ dissolved in the oxide, which could move that first error by 0.1 eV (6%) either way. Those are all in Si, SiGe, SiC or SiO₂, and no other material's, passivant's or step's energy was checked."], "members": [{"member": "at a depth of -0.1 Å (O161, which was bonded to four O)", "HSE06": 2.33, "HISS": 2.4, "r²SCAN": 2.23, "r²SCAN+rVV10": 2.13, "RPBE": 2.54}, {"member": "at a depth of 0.7 Å (O176, which was bonded to four O)", "note": "In HSE06 and r²SCAN an atom over 5 Å away moves by over 0.4 Å between the ends, so the energies may include a change in the stack itself.", "HSE06": 1.86, "HISS": 1.88, "r²SCAN": 1.81, "r²SCAN+rVV10": 1.74, "RPBE": 2.19}, {"member": "at a depth of 2.6 Å (O177, which was bonded to four O)", "note": "In HSE06 and r²SCAN an atom over 5 Å away moves by over 0.4 Å between the ends, so the energies may include a change in the stack itself.", "HSE06": 2.28, "HISS": 2.38, "r²SCAN": 2.19, "r²SCAN+rVV10": 2.1, "RPBE": 2.52}, {"member": "at a depth of 5.0 Å (O209, which was bonded to four O)", "HSE06": 2.21, "HISS": 2.3, "r²SCAN": 2.13, "r²SCAN+rVV10": 2.05, "RPBE": 2.37}], "agreement": {"margin": 0.05, "all methods": {"on_each_member's_sign": {"agree": 4, "disagree": 0}, "on_each_pair's_order": {"agree": 4, "disagree": 0, "too_close_to_tell": 2}}, "HISS against HSE06": {"on_each_member's_sign": {"agree": 4, "disagree": 0}, "on_each_pair's_order": {"agree": 5, "disagree": 0, "too_close_to_tell": 1}, "mean_difference": 0.07, "mean_absolute_difference_as_percent_of_the_mean_size": 3.2, "mean_absolute_difference_in_changes_between_members_as_percent_of_their_mean_size": 17.6}, "r²SCAN against HSE06": {"on_each_member's_sign": {"agree": 4, "disagree": 0}, "on_each_pair's_order": {"agree": 5, "disagree": 0, "too_close_to_tell": 1}, "mean_difference": -0.08, "mean_absolute_difference_as_percent_of_the_mean_size": 3.7, "mean_absolute_difference_in_changes_between_members_as_percent_of_their_mean_size": 10.8}, "r²SCAN+rVV10 against HSE06": {"on_each_member's_sign": {"agree": 4, "disagree": 0}, "on_each_pair's_order": {"agree": 4, "disagree": 0, "too_close_to_tell": 2}, "mean_difference": -0.165, "mean_absolute_difference_as_percent_of_the_mean_size": 7.6, "mean_absolute_difference_in_changes_between_members_as_percent_of_their_mean_size": 17.6}, "RPBE against HSE06": {"on_each_member's_sign": {"agree": 4, "disagree": 0}, "on_each_pair's_order": {"agree": 5, "disagree": 0, "too_close_to_tell": 1}, "mean_difference": 0.235, "mean_absolute_difference_as_percent_of_the_mean_size": 10.8, "mean_absolute_difference_in_changes_between_members_as_percent_of_their_mean_size": 36.5}}}]}